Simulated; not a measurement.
{"formula": "CsLaPdO3", "space_group": "C2/m", "property": "band gap", "method": {"name": "HSE06, without phonons or spin–orbit coupling, but for the values that name the coupling", "program": "dft", "known_error": "We have no test on such crystals, and in our tests on nine compounds of Pd, Pt or Ir without moments, none an oxide, fluoride or chloride, HSE06 missed the measured gap by 0.3 eV on average, either way."}, "notes": ["Coordinates of k are in the reciprocal axes of the conventional cell."], "values": {"band_gap_eV": 2.11, "gap_type": "indirect", "valence_top_at": "zone-boundary point k = (0.5, 0.5, 0)", "conduction_bottom_at": "zone-boundary point k = (1, 0, 0)", "least_direct_gap_eV": 2.53, "least_direct_gap_at": "zone-boundary point k = (1, 0, 0)", "band_gap_with_spin_orbit_eV": 2.12}, "structure": {"cell": {"a": 13.595, "b": 4.007, "c": 8.198, "beta": 104.37}, "sites": [["Cs", "4i", 0.1405, 0, 0.0629], ["La", "4i", 0.1493, 0, 0.575], ["Pd", "4i", 0.4901, 0, 0.7023], ["O", "4i", 0.0089, 0, 0.3251], ["O", "4i", 0.3323, 0, 0.6213], ["O", "4i", 0.3556, 0, 0.2429]], "relaxed_in": "r²SCAN", "starting_structure": "a calculated one, made by putting other elements into a structure from the Materials Project or the Crystallography Open Database and relaxing it with the learned potential PET-OMat"}, "ground_state": {"method": "r²SCAN", "program": "dft", "energy_above_hull_meV_per_atom": 0, "band_gap_eV": 0.64, "magnetic_order": "none"}, "notes_on_the_results": {"notes": ["The gap with spin–orbit coupling is HSE06's, plus the 0.01 eV that the coupling adds to the gap in r²SCAN on this structure."]}, "run_times": {"this_property": ["HSE06 single point with band energies (12 atoms, 80 k-points, bands at 3 k-points): 24 s on 16 vCPUs (AMD EPYC).", "r²SCAN+SOC single point with band energies (12 atoms, 80 k-points, with a search for the band edges over many further k-points): 29 s on 16 vCPUs (Intel Xeon).", "Together these used 14 vCPU-minutes.", "Of these, the runs added for a study of the band edges with spin–orbit coupling (methods run: r²SCAN+SOC) used 7.7 vCPU-minutes.", "A calculation may also rest on runs that weren't added for it."]}}